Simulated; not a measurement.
{"formula": "TlCeBr4", "space_group": "C2/c", "property": "magnetic ground state among collinear orders", "method": {"name": "r²SCAN+U (U = 1 eV on Ce)", "program": "dft", "known_error": "On oxides and halides of Ce and uranium we have tested it on only two measured magnets, which are too few to give its error."}, "notes": ["The moments are spins alone, and a site's is that within a sphere whose radius is about 0.4 of its atom's shortest bond.", "The values with spin–orbit coupling rest on a further run, with no atom moved and the spins started along c. All the others leave it out. A small change in Ce's spin doesn't show that the coupling matters little.", "The electrons with a U may settle in several states, and this is the lowest that a search found in this cell. The moment on Ce is the spin alone, without the orbital moment, which opposes the spin and is usually larger.", "In our tests on UO₂, CeO₂ and CeF₃, the gap in r²SCAN+U was about 1 to 3 eV too narrow (against the measured gaps in Chen and Kaltsoyannis, J. Phys. Chem. C 126, 11426, 2022; Lukens et al., Chemical Science, 2023; and Itoh et al., Journal of Luminescence, 2009)."], "caution": "Some of these results are doubtful; see the notes after them.", "structure": {"cell": {"a": 9.984, "b": 15.615, "c": 7.391, "beta": 127.32}, "sites": [["Tl", "4e", 0, 0.144, 0.25], ["Ce", "4e", 0, 0.5884, 0.25], ["Br", "8f", 0.1609, 0.2831, 0.6715], ["Br", "8f", 0.2266, 0.465, 0.2327]], "relaxed_in": "r²SCAN+U (U = 1 eV on Ce)", "starting_structure": "a calculated one from the Alexandria database"}, "values": {"magnetic_order": "ferromagnetic", "kind_of_order_is_decided_in_this_method": false, "net_moment_μB_per_formula_unit": 1.0, "magnetisation_T": 0.051, "site_moments_μB": {"Ce": 1.0}, "with_spin_orbit": {"sizes_of_spin_moments_μB": {"Ce": 0.99}, "net_spin_moment_μB_per_formula_unit": 0.99}, "without_it_on_the_same_k_points": {"sizes_of_spin_moments_μB": {"Ce": 1.0}, "net_spin_moment_μB_per_formula_unit": 1.0}}, "ground_state": {"method": "r²SCAN+U", "program": "dft", "energy_above_hull_meV_per_atom": 49}, "notes_on_the_results": {"notes": ["The lowest orders that were compared lie within 1 meV per magnetic atom of each other, so in this method the crystal would order only below about 10 K, if at all, unless other pairs of spins couple more strongly.", "The magnetic order is undecided, since the lowest states are too close to rank with confidence. One of them has opposed spins and no net moment, and the values are for another.", "This is the lowest state found from ten collinear starts. With the full k-points, and relaxed only where that promised a gain, the best other state, in which the share of Ce–Ce pairs that are opposed is all at 4.61 Å and all at 6.46 Å, lies within 0.1 meV per Ce of it."]}}